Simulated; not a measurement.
{"what": "The passage of one Co atom through monolayer h-BN with no defect, at 4% biaxial tension.", "series": ["Metals through monolayer h-BN with no defect, at 4% biaxial tension (the metal changes)", "Co through monolayer h-BN with no defect, under biaxial tension (the strain changes)"], "method": "Plane-wave PAW DFT in our DFT code, with a smooth cutoff about 510 eV, Gaussian smearing of 0.01 eV, a dipole correction and a search for lower electronic states at each minimum and top. Structures, and every value that names no other method, are from r²SCAN+rVV10 on Γ alone, at its own lattice constant. The values of HSE06+rVV10, rev-vdW-DF2, RPBE are single points at those structures, and not their own minima or saddles. HSE06's rVV10 has our DFT code's own fitted damping. RPBE has no dispersion. The periodic cell is neutral, with one guest, and the sheet free-standing, with no substrate, metal film or field. Energies are static, with no zero-point or thermal terms, and with collinear spin and no spin–orbit coupling.", "search": "The learned potential PET-MAD-S 1.6 proposed the structures: it dropped the atom on up to ten spots of each face (or of one, where they're alike) and put it at 16 random places in the sheet, all within 2.3 Å of the cell's middle, and relaxed 6 ways through, of which 2 had their minima relaxed in DFT. The minima and tops given here were then relaxed in r²SCAN+rVV10, with every atom free and the cell fixed, the tops by a climbing elastic band. The atom was also dropped on any of the usual sites that those lacked in r²SCAN+rVV10 itself. The path is the lowest over all those hops, which may be joined through copies by symmetry. Hops that looked far lower than the highest weren't climbed. No path was tried on which the atom stays behind in place of one of the sheet's, so a lower route may exist.", "lab_check": "The barriers are unchecked, as we found no measured one for a metal's passage through a known opening. Against related measurements, mostly on supported sheets or bulk crystals, r²SCAN+rVV10 missed two of our marks. Taking a top under the free atom's energy plus 0.3 eV as passable, it gave 4 of 5 reported outcomes (3 of them inferred with DFT's help), but not the only one that was blocked, Au at bilayer silica. For K on graphene it gave a binding 46% (0.46 eV) stronger, and a height just over 7% lower, than those on graphite, against marks of 25% and 7%. It met our marks on 6 bond lengths in graphene's holes (1.2% off on average; 4 are EXAFS fits of N-doped carbon powders) and on adatoms' sites and magnetism (5 of 6 right, but not Co's site).", "known_errors": "The search can miss a lower path or minimum. A second one, with other random starts and twice the effort, moved 5 of 58 random cases' barriers by over 0.1 eV: one down by 0.4 eV (53%), and four up by 8 to 14%. Another learned potential led DFT to a barrier over 0.1 eV lower in 2 of 27 (by 4 to 5%), and to such a deeper minimum in 1 of 28 (by 7% of its binding). Cells about twice as large moved 10 barriers by 0.05 eV on average (1.5% of their mean, but 45% of the smallest), and their binding energies by up to 7%, though the cases that depend most on the k-mesh weren't among them. In 4 cases VASP, on the same structures, differed by up to 0.02 eV in the barrier (at most 8%) and up to 0.13 eV in the binding energy (29% of that one).", "definitions": "A minimum counts if the guest has pulled none of the sheet's atoms from its place, or else only where no other was found. A landing is the lowest such one that an atom dropped from that side relaxed into, which can lie within the sheet, or at which the proposed paths stopped at over 0.5 Å from the middle on that side, if the way from there has the same top. A barrier is the path's top over that landing, so it leaves out the energy to get away again afterwards. The binding energy is the free atom's and the empty sheet's, less that of the deepest minimum that counts, which needn't lie on the path. A height is over the sheet's middle plane, as that lies about the atom. The solid metal is hcp Co.", "empty_sheet": {"cell": "B36N36", "unstrained_lattice_constant_A": 2.499, "faces_are_alike": true, "widest_straight_channel_radius_to_the_nuclei_A": 1.5, "buckling_A": 0.0, "cell_moment_muB": {"r²SCAN+rVV10": 0.0, "HSE06+rVV10": 0.0, "rev-vdW-DF2": 0.0, "RPBE": 0.0}, "highest_filled_and_lowest_empty_level_from_the_upper_vacuum_eV": {"r²SCAN+rVV10": [-6.19, -1.14], "HSE06+rVV10": [-6.73, -1.08]}}, "free_atom_moment_muB": {"r²SCAN+rVV10": 3.0, "HSE06+rVV10": 3.0, "rev-vdW-DF2": 3.0, "RPBE": 3.0}, "outcome": "In r²SCAN+rVV10 the cell's moment is 3 μB at the upper landing and 1 at the top, so the barrier assumes that the spin changes freely on the way.", "energies": {"barrier_from_above_eV": {"r²SCAN+rVV10": 3.83, "HSE06+rVV10": 4.19, "rev-vdW-DF2": 3.39, "RPBE": 3.87}, "binding_energy_eV": {"r²SCAN+rVV10": 0.91, "HSE06+rVV10": 0.39, "rev-vdW-DF2": 0.71, "RPBE": 0.17}, "top_over_the_free_atom_eV": {"r²SCAN+rVV10": 2.91, "HSE06+rVV10": 3.81, "rev-vdW-DF2": 2.68, "RPBE": 3.7}, "deepest_minimum_over_the_solid_metal_eV": {"r²SCAN+rVV10": 3.98}, "top_over_the_solid_metal_eV": {"r²SCAN+rVV10": 7.81}}, "agreement": {"barrier_from_above": "The 4 functionals span 0.80 eV (21% of r²SCAN+rVV10's value), and agree on the sign.", "binding_energy": "The 4 functionals span 0.74 eV (81% of r²SCAN+rVV10's value), and agree on the sign.", "top_over_the_free_atom": "The 4 functionals span 1.13 eV (39% of r²SCAN+rVV10's value), and agree on the sign."}, "rates": {"about": "log₁₀ of the passages a second of an atom at the upper landing, by Arrhenius's law with an assumed, and not calculated, attempt frequency of 10¹³ per second. It leaves out getting away on the far side, and the atom's leaving by easier ways.", "at_100_C": {"r²SCAN+rVV10": -38.7, "HSE06+rVV10": -43.6, "rev-vdW-DF2": -32.8, "RPBE": -39.3, "spread_in_decades": 10.8}, "at_400_C": {"r²SCAN+rVV10": -15.7, "HSE06+rVV10": -18.4, "rev-vdW-DF2": -12.4, "RPBE": -16.0, "spread_in_decades": 6.0}}, "landing_from_above": {"height_A": 1.76, "nearest_neighbours_A": {"B": [2.3, 2.32, 2.34], "N": [2.31, 2.34, 2.35]}, "guest_hirshfeld_moment_muB": 2.78, "guest_bader_charge_e": 0.14, "largest_move_of_a_sheet_atom_A": 0.03, "cell_moment_muB": {"r²SCAN+rVV10": 3.0, "HSE06+rVV10": 3.0, "rev-vdW-DF2": 3.0, "RPBE": 3.0}, "highest_filled_and_lowest_empty_level_from_the_upper_vacuum_eV": {"r²SCAN+rVV10": [-3.96, -2.15], "HSE06+rVV10": [-3.92, -1.99]}}, "top_of_the_path": {"height_A": -0.37, "nearest_neighbours_A": {"B": [1.78, 1.81, 2.15], "N": [1.81, 1.82, 2.09]}, "guest_hirshfeld_moment_muB": 1.01, "guest_bader_charge_e": 0.35, "sheet_bonds_opened": ["B–N from 1.50 to 2.57 Å", "B–N from 1.50 to 2.44 Å"], "largest_move_of_a_sheet_atom_A": 0.89, "cell_moment_muB": {"r²SCAN+rVV10": 1.0, "HSE06+rVV10": 1.0, "rev-vdW-DF2": 1.0, "RPBE": 1.0}, "highest_filled_and_lowest_empty_level_from_the_upper_vacuum_eV": {"r²SCAN+rVV10": [-4.6, -2.8], "HSE06+rVV10": [-5.53, -1.72]}, "energy_of_bending_the_sheet_alone_eV": 6.97}, "path": {"about": "From above to below, in r²SCAN+rVV10. Energies count from the landing from above, and the images' include the smearing's entropy.", "steps": [{"minimum_eV": 0.0, "height_A": 1.76, "nearest_neighbours_A": {"B": [2.3, 2.32, 2.34], "N": [2.31, 2.34, 2.35]}}, {"hop": "climbed", "top_eV": 3.83, "images_height_A": [1.76, 1.45, 0.92, 0.46, -0.37, -1.04, -1.59, -1.76], "images_eV": [0.0, 1.8, 3.22, 3.31, 3.83, 3.15, 0.58, 0.0], "images_cell_moment_muB": [3.0, 3.0, 1.0, 1.0, 1.0, 1.0, 3.0, 3.0]}, {"minimum_eV": 0.0, "height_A": -1.76, "nearest_neighbours_A": {"B": [2.3, 2.32, 2.34], "N": [2.31, 2.34, 2.35]}}], "higher_paths_tops_eV": [4.51]}, "structures": {"about": "Cartesian positions in Å, from r²SCAN+rVV10, of the guest and of 24 of the sheet's atoms about its way.", "cell": [[15.596, 0.0, 0.0], [-7.798, 13.507, 0.0], [0.0, 0.0, 14.0]], "empty": ["B 0.00 1.50 0.00", "N 1.30 0.75 0.00", "B -1.30 3.75 0.00", "N 0.00 3.00 0.00", "B 2.60 -3.00 0.00", "B 1.30 -0.75 0.00", "N 2.60 -1.50 0.00", "B 2.60 1.50 0.00", "N 3.90 0.75 0.00", "B 1.30 3.75 0.00", "N 2.60 3.00 0.00", "B 3.90 -0.75 0.00", "N -3.90 0.75 0.00", "B -2.60 -3.00 0.00", "N -1.30 -3.75 0.00", "B -3.90 -0.75 0.00", "N -2.60 -1.50 0.00", "B -2.60 1.50 0.00", "N -1.30 0.75 0.00", "N -2.60 3.00 0.00", "B 0.00 -3.00 0.00", "N 1.30 -3.75 0.00", "B -1.30 -0.75 0.00", "N 0.00 -1.50 0.00"], "landing_from_above": ["Co 0.02 -0.04 1.75", "B 0.00 1.52 0.00", "N 1.30 0.75 -0.03", "B -1.30 3.76 0.00", "N 0.00 3.01 -0.01", "B 2.60 -3.01 0.00", "B 1.32 -0.76 0.00", "N 2.61 -1.51 -0.01", "B 2.61 1.51 0.00", "N 3.90 0.75 0.00", "B 1.30 3.76 0.00", "N 2.60 3.00 0.00", "B 3.91 -0.75 0.00", "N -3.90 0.75 0.00", "B -2.60 -3.01 0.00", "N -1.30 -3.76 0.00", "B -3.91 -0.75 0.00", "N -2.61 -1.51 -0.01", "B -2.61 1.51 0.00", "N -1.30 0.75 -0.03", "N -2.60 3.00 0.00", "B 0.00 -3.02 0.00", "N 1.30 -3.76 0.00", "B -1.32 -0.76 0.00", "N 0.00 -1.51 -0.03"], "top_of_the_path": ["Co 0.21 -0.39 -0.28", "B -0.01 1.75 -0.19", "N 1.25 1.09 -0.30", "B -1.35 3.85 -0.07", "N -0.05 3.18 -0.09", "B 2.72 -3.18 0.20", "B 1.49 -1.34 0.50", "N 2.82 -1.71 0.36", "B 2.57 1.59 -0.11", "N 3.86 0.74 0.01", "B 1.30 3.85 -0.06", "N 2.60 3.09 -0.05", "B 3.96 -0.79 0.11", "N -3.96 0.79 -0.07", "B -2.59 -3.00 0.03", "N -1.29 -3.80 0.08", "B -3.98 -0.71 -0.04", "N -2.69 -1.47 -0.02", "B -2.69 1.61 -0.13", "N -1.42 0.91 -0.20", "N -2.65 3.08 -0.08", "B 0.06 -3.23 0.31", "N 1.39 -3.92 0.16", "B -1.59 -0.57 -0.13", "N 0.26 -1.90 0.75"]}, "run_times": ["relaxation with r²SCAN+rVV10 in our DFT code (2 atoms): 4 s on 8 vCPUs (AMD EPYC).", "starting structures, relaxed by the learned potential PET-MAD-S 1.6 (72 atoms): 56 s on 4 vCPUs (AMD EPYC).", "r²SCAN+rVV10 relaxations in our DFT code, with searches for lower electronic states, 7 runs (72 to 73 atoms): 21 to 491 s each on 16 vCPUs (AMD EPYC).", "a search for resting places and paths, by the learned potential PET-MAD-S 1.6 (73 atoms): 412 s on 8 vCPUs (Intel Xeon).", "r²SCAN+rVV10 climbing elastic band in our DFT code, with a search for lower electronic states at its top, 2 runs (73 atoms): 787 to 835 s each on 16 vCPUs (AMD EPYC).", "single points in our DFT code, with searches for lower electronic states, by r²SCAN+rVV10, rev-vdW-DF2, RPBE, 4 runs (1 to 73 atoms): 57 to 217 s each on 16 vCPUs (AMD EPYC).", "HSE06+rVV10 single point in our DFT code, started from r²SCAN+rVV10's, with searches for lower electronic states, 4 runs (1 to 73 atoms): 21 to 36 s each on one H200.", "single points in our DFT code, with searches for lower electronic states, by r²SCAN+rVV10 (72 atoms): 49 s on 16 vCPUs (AMD EPYC).", "r²SCAN+rVV10 relaxation of the solid metal in our DFT code (2 atoms): 12 s on 8 vCPUs (AMD EPYC)."]}